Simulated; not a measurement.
{"formula": "K3FeTe2O9", "space_group": "P-3m1", "property": "magnetic ground state among collinear orders", "method": {"name": "r²SCAN+U (U = 2.5 eV on Fe)", "program": "dft", "known_error": "On oxides and halides with a U in our tests, it told rightly whether a magnet has a net moment or is an antiferromagnet in 158 of 184, missed measured ordered moments by 0.3 μB on average, and gave an order to 10 of 11 that really have none. Its competing phases and elements may have used any of our builds. Put on one zero, their energies agreed within 0.13 meV per atom in nine of ten, but about one magnetic run in fifty ended in another state."}, "notes": ["The moments are spins alone, and a site's is that within a sphere whose radius is about 0.4 of its atom's shortest bond.", "A label such as O2 counts that element's sites, in the structure's order.", "The values with spin–orbit coupling rest on a further run, with no atom moved and the spins started along c. All the others leave it out."], "caution": "Some of these results are doubtful; see the notes after them.", "structure": {"cell": {"a": 5.57, "c": 6.836}, "sites": [["K", "1a", 0, 0, 0], ["K", "2d", "1/3", "2/3", 0.3379], ["Fe", "1b", 0, 0, 0.5], ["Te", "2d", "1/3", "2/3", 0.8242], ["O", "3e", 0.5, 0, 0], ["O", "6i", 0.1698, 0.8302, 0.6744]], "relaxed_in": "r²SCAN+U (U = 2.5 eV on Fe)", "starting_structure": "a calculated one from the Alexandria database"}, "values": {"magnetic_order": "antiferromagnetic", "kind_of_order_is_decided_in_this_method": true, "net_moment_μB_per_formula_unit": 0.0, "site_moments_μB": {"Fe": [4.02, -4.02], "O2": [0.06, -0.06]}, "with_spin_orbit": {"sizes_of_spin_moments_μB": {"Fe": 4.02}}, "without_it_on_the_same_k_points": {"sizes_of_spin_moments_μB": {"Fe": 4.02}}, "list_of_orders": [{"order": "the ground state's order (spins opposed in 2/3 of the Fe–Fe pairs at 5.57 Å and all at 6.84 Å)", "energy_meV_per_magnetic_atom": -34}, {"order": "spins opposed in 2/3 of the Fe–Fe pairs at 5.57 Å and none at 6.84 Å", "energy_meV_per_magnetic_atom": -33}, {"order": "spins opposed in none of the Fe–Fe pairs at 5.57 Å and all at 6.84 Å", "energy_meV_per_magnetic_atom": -4.2}, {"order": "parallel spins", "energy_meV_per_magnetic_atom": 0}]}, "ground_state": {"method": "r²SCAN+U", "program": "dft", "energy_above_hull_meV_per_atom": 71}, "notes_on_the_results": {"notes": ["By their coarse meshes of k-points, the list's energies can be several meV off.", "Spins are opposed in 2/3 of the Fe–Fe pairs at 5.57 Å and in all at 6.84 Å. The spins form alternating (011) layers, 3.9 Å apart.", "This is the lowest state found from five collinear starts. The list's distances and energies, per Fe, are from rougher runs with fewer k-points, on the structure relaxed from parallel spins. With the two compared states relaxed and with the full k-points, this state lies 35 meV per Fe below parallel spins. The list leaves out the state without moments, which lies at +3610.", "By our own fit to the orders' energies, the Fe–Fe pairs at 5.57 Å favour opposed spins, yet this order has 1/3 of them parallel. So a non-collinear order, which this search leaves out, may be lower.", "The electrons with a U may settle in several states, and this is the lowest that a search found in this cell.", "The crystal comes out as a metal with its U, which suits insulators: a U favours moments, and an order of charges or orbitals that would open a gap can be missed."]}}